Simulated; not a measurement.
{"material": "amorphous SiO₂/largely crystalline HfO₂ with an oxide layer of 75% Ba and 25% Y", "family": "dipole layers between amorphous silica and largely crystalline hafnia", "design": {"dopant": "Ba", "codopant": "Y", "share": 25}, "added_cations_1e14_per_cm2": {"Ba": 5.44, "Y": 1.81}, "method": "Learned potentials made this structure. NEP89 quenched the two films, and PET-MAD relaxed them, and then, with every mass set to 25 u, melted the middle of the stack at 5000 K, held it at 3200 K for 4.5 ps, cooled it to 1400 K in 9 ps and then to 100 K, and relaxed it. r²SCAN at 500 eV (PAW, Γ point, dipole correction) then relaxed it for up to 12 steps, towards 0.12 eV/Å. Atoms tagged 0 stayed where the potentials put them, and those tagged 2 moved as one body. The undoped stacks' and crystalline oxides' values were calculated beforehand in the DFT code, with the same PAW files. A threshold shift is the vacuum step of a blank, which is the same stack with a layer of HfO₂, less this stack's.", "check_against_measurements": "This method missed its check: for six elements, differences between mean shifts were 0.32 V off, where 0.25 was allowed and predicting no change gives 0.44. That supports a large change's direction, and not its size. The other quantities are unchecked. No measured shift was compared for Ba. Measured with Y alone, in other stacks: −0.14 V for 0.1 nm of its oxide, and −0.22 V for 0.7 nm (Zheng et al., IEEE Transactions on Electron Devices, 2022).", "limits": "There is no silicon channel, gate metal or fixed charge, and the layer was put at the interface by hand. The potentials have no explicit long-range electrostatics. PET-MAD's energies favour large dipoles more than r²SCAN's do, so it probably exaggerates differences between layers. The slab's free faces can set its gap. The melt's height is fixed by an assumed volume for each oxide, which the added thickness mostly repeats.", "note": "This is one small glass. Its step scatters from glass to glass by 0.6 to 1.2 V, depending on the layer, so only the mean of many is a prediction. A state's shares are as the DFT code divides it among the atoms, and another division would give other shares.", "zero_of_the_shifts": "The blank only adds HfO₂ to HfO₂, which should shift nothing, yet its vacuum step lies 0.26 ± 0.05 V from that of the stack with no layer, for an unknown cause. So the zero of these shifts is unsure by about that much, and those from the blank were mostly more negative than the measured ones.", "threshold_shift_of_all_cells_V": {"mean": -1.22, "standard_error": 0.086, "cells": 128, "mean_from_the_stack_with_no_layer": -0.955}, "r2SCAN": {"vacuum_step_hafnia_less_silica_eV": -1.667, "slab_gap_eV": 3.858, "highest_filled_state_shares": {"Si": 0.04, "O": 0.94, "Hf": 0.0, "Ba": 0.01, "Y": 0.0}, "lowest_empty_state_shares": {"Si": 0.01, "O": 0.41, "Hf": 0.12, "Ba": 0.45, "Y": 0.01}, "threshold_shift_V": 0.274, "largest_force_left_eV_per_angstrom": 0.064, "dopants": {"Ba": {"effective_coordination_number": 4.95, "oxygen_bond_angstrom": 2.649, "share_of_its_oxygens_on_Si": 0.48, "share_of_its_oxygens_on_Hf": 0.52}, "Y": {"effective_coordination_number": 5.72, "oxygen_bond_angstrom": 2.292, "share_of_its_oxygens_on_Si": 0.27, "share_of_its_oxygens_on_Hf": 0.73}}, "Si_O_Si_bridges": 44, "oxygens_on_one_Si": 8, "O_O_bonds": 0}, "structure_from_the_learned_potentials": {"cell_angstrom": [10.5, 10.5, 29.0], "elements": "Si O O O O O O O O O Si Si O Si O O O O O Si O O Si Si Si O O Si O O O O O Si Si Si Si O O O Si O Si O O Si O Si O O O O O O O Si Si O O Si O Si Si O O Si O O O O O Si Hf Hf O Hf Hf O O O Hf O Hf O O O O O O O O O O O Hf Hf O O O O O O O O O O O Hf O O O Hf O Hf Hf O Hf O O Hf O Hf Hf O O Hf O O Hf O O Hf Hf O Hf O O O Hf O Hf O O Hf Ba O Y Y Ba O O Ba Ba O O Ba O O O O Ba", "tags": "01001000000011111010000110011010001111010101011010101011001001100001111011121212221222222221112211222112122112121211121212221112211121211112122111111111111111111", "positions_angstrom": [[1.001, 0.464, 6.147], [0.878, 8.984, 9.642], [0.733, 9.462, 5.521], [10.414, 1.648, 5.806], [2.2, 2.558, 14.99], [9.079, 9.995, 8.485], [3.467, 5.588, 7.36], [7.79, 6.24, 5.159], [2.524, 7.428, 5.534], [0.857, 7.606, 7.472], [3.625, 1.691, 6.611], [9.263, 5.832, 5.742], [8.127, 0.884, 12.587], [0.795, 1.882, 14.803], [6.242, 2.627, 12.082], [8.628, 3.468, 12.111], [6.991, 5.611, 12.22], [1.061, 4.887, 7.709], [1.936, 10.025, 11.772], [0.24, 6.236, 8.102], [2.949, 3.075, 7.098], [9.174, 3.035, 7.839], [0.988, 7.881, 5.87], [8.178, 4.9, 11.449], [2.423, 3.73, 11.07], [4.939, 6.402, 5.211], [7.831, 2.153, 5.781], [1.047, 0.906, 11.738], [0.286, 6.282, 9.695], [4.55, 7.909, 7.291], [4.786, 1.808, 10.055], [6.599, 3.22, 7.839], [0.977, 0.293, 7.753], [2.572, 4.368, 7.972], [7.759, 2.146, 11.651], [0.08, 10.284, 9.049], [0.466, 6.125, 11.276], [7.517, 9.1, 10.316], [10.41, 6.859, 5.15], [5.286, 8.168, 12.076], [3.802, 6.824, 6.326], [7.86, 2.193, 10.007], [9.294, 2.764, 6.215], [8.039, 4.71, 9.793], [5.089, 1.95, 5.943], [4.724, 8.288, 10.592], [2.721, 4.069, 9.532], [7.906, 3.385, 8.816], [1.713, 2.328, 11.344], [3.947, 0.714, 7.844], [4.159, 1.112, 12.638], [9.305, 6.053, 7.366], [0.038, 0.713, 10.436], [6.349, 5.993, 7.321], [1.578, 4.995, 11.684], [4.747, 2.162, 11.641], [7.565, 9.588, 8.815], [6.233, 4.165, 5.384], [0.905, 7.571, 11.896], [6.339, 5.727, 5.714], [6.504, 0.295, 8.589], [4.979, 0.523, 9.077], [1.756, 8.64, 10.946], [2.498, 0.951, 5.699], [7.126, 8.416, 7.796], [6.422, 2.822, 6.252], [9.533, 4.225, 5.49], [9.491, 5.844, 11.841], [5.468, 7.217, 9.589], [3.884, 3.629, 11.781], [4.537, 9.73, 9.913], [5.906, 7.376, 8.026], [1.884, 2.954, 19.611], [8.812, 3.174, 19.738], [5.688, 4.243, 18.068], [8.79, 7.105, 23.422], [5.508, 8.324, 19.767], [1.786, 8.359, 21.837], [3.671, 1.601, 19.909], [1.789, 0.384, 22.032], [3.539, 9.771, 22.321], [5.288, 8.359, 21.839], [6.926, 5.722, 18.749], [0.042, 5.955, 23.845], [3.538, 3.148, 23.792], [8.789, 5.632, 22.036], [0.039, 8.395, 23.794], [5.287, 3.109, 21.836], [7.035, 3.147, 23.792], [7.038, 8.398, 23.797], [3.54, 0.708, 23.846], [8.716, 4.638, 18.248], [5.264, 6.952, 18.254], [7.069, 9.606, 20.22], [3.539, 4.52, 22.321], [0.039, 9.77, 22.324], [9.465, 8.965, 14.718], [3.814, 7.016, 15.314], [0.039, 3.147, 23.79], [7.038, 0.708, 23.85], [1.789, 3.11, 21.836], [5.502, 9.614, 18.215], [0.074, 4.314, 20.209], [3.54, 5.957, 23.848], [3.53, 9.181, 19.985], [8.788, 8.359, 21.839], [5.291, 0.384, 22.032], [0.264, 0.417, 18.031], [3.552, 4.137, 20.021], [5.288, 5.634, 22.033], [3.717, 9.939, 16.35], [7.038, 9.77, 22.326], [1.649, 9.455, 18.081], [1.79, 7.104, 23.419], [5.277, 2.888, 19.551], [7.007, 4.266, 20.247], [6.972, 0.57, 17.639], [8.788, 0.383, 22.037], [5.097, 1.578, 17.81], [5.289, 1.855, 23.42], [10.282, 7.111, 19.748], [8.789, 1.856, 23.421], [5.288, 7.105, 23.422], [7.037, 5.958, 23.846], [8.035, 7.435, 18.112], [3.596, 0.188, 18.314], [7.306, 1.885, 19.213], [0.039, 0.708, 23.846], [1.79, 1.857, 23.419], [9.898, 2.678, 14.822], [0.022, 9.627, 20.124], [1.578, 8.229, 19.698], [7.037, 4.521, 22.321], [10.303, 1.879, 19.316], [0.04, 4.521, 22.32], [8.893, 9.968, 17.994], [7.005, 7.004, 20.284], [10.13, 6.62, 16.586], [8.727, 8.491, 19.71], [1.792, 5.635, 22.029], [0.163, 5.673, 18.336], [3.535, 8.398, 23.791], [8.788, 3.109, 21.837], [8.537, 7.986, 16.19], [4.568, 5.992, 12.975], [3.12, 7.804, 10.696], [5.266, 8.24, 16.321], [8.752, 0.581, 14.674], [3.503, 5.131, 17.105], [2.017, 1.51, 18.087], [0.588, 1.008, 13.322], [7.869, 8.222, 12.426], [8.225, 4.287, 15.444], [0.37, 0.669, 15.952], [7.094, 9.605, 16.006], [4.464, 1.503, 14.992], [1.382, 4.12, 18.031], [1.954, 6.739, 18.471], [7.13, 6.851, 15.497], [7.471, 1.733, 16.12], [1.64, 8.524, 15.403]]}, "structure_after_r2SCAN": {"cell_angstrom": [10.5, 10.5, 29.0], "elements": "Si O O O O O O O O O Si Si O Si O O O O O Si O O Si Si Si O O Si O O O O O Si Si Si Si O O O Si O Si O O Si O Si O O O O O O O Si Si O O Si O Si Si O O Si O O O O O Si Hf Hf O Hf Hf O O O Hf O Hf O O O O O O O O O O O Hf Hf O O O O O O O O O O O Hf O O O Hf O Hf Hf O Hf O O Hf O Hf Hf O O Hf O O Hf O O Hf Hf O Hf O O O Hf O Hf O O Hf Ba O Y Y Ba O O Ba Ba O O Ba O O O O Ba", "tags": "01001000000011111010000110011010001111010101011010101011001001100001111011121212221222222221112211222112122112121211121212221112211121211112122111111111111111111", "positions_angstrom": [[1.001, 0.464, 6.147], [0.856, 8.969, 9.624], [0.733, 9.462, 5.521], [10.414, 1.648, 5.806], [2.09, 2.76, 14.781], [9.079, 9.995, 8.485], [3.467, 5.588, 7.36], [7.79, 6.24, 5.159], [2.524, 7.428, 5.534], [0.857, 7.606, 7.472], [3.625, 1.691, 6.611], [9.263, 5.832, 5.742], [8.123, 0.832, 12.413], [0.693, 2.061, 14.607], [6.227, 2.6, 12.077], [8.615, 3.439, 12.05], [7.018, 5.559, 12.236], [1.061, 4.887, 7.709], [1.888, 10.01, 11.756], [0.24, 6.236, 8.102], [2.949, 3.075, 7.098], [9.174, 3.035, 7.839], [0.988, 7.881, 5.87], [8.19, 4.883, 11.416], [2.45, 3.731, 11.042], [4.939, 6.402, 5.211], [7.831, 2.153, 5.781], [1.048, 0.929, 11.64], [0.279, 6.281, 9.697], [4.55, 7.909, 7.291], [4.815, 1.853, 9.992], [6.599, 3.22, 7.839], [0.977, 0.293, 7.753], [2.572, 4.368, 7.972], [7.732, 2.131, 11.581], [0.075, 10.274, 9.022], [0.478, 6.106, 11.271], [7.467, 9.103, 10.298], [10.41, 6.859, 5.15], [5.277, 8.223, 12.051], [3.802, 6.824, 6.326], [7.83, 2.189, 9.957], [9.294, 2.764, 6.215], [8.046, 4.72, 9.772], [5.089, 1.95, 5.943], [4.723, 8.327, 10.567], [2.788, 4.128, 9.531], [7.906, 3.385, 8.816], [1.745, 2.314, 11.188], [3.947, 0.714, 7.844], [4.139, 1.039, 12.513], [9.305, 6.053, 7.366], [0.027, 0.723, 10.372], [6.349, 5.993, 7.321], [1.594, 4.98, 11.675], [4.744, 2.134, 11.581], [7.565, 9.588, 8.815], [6.233, 4.165, 5.384], [0.916, 7.558, 11.882], [6.339, 5.727, 5.714], [6.504, 0.295, 8.589], [4.987, 0.536, 9.058], [1.748, 8.629, 10.912], [2.498, 0.951, 5.699], [7.126, 8.416, 7.796], [6.422, 2.822, 6.252], [9.533, 4.225, 5.49], [9.511, 5.803, 11.845], [5.462, 7.227, 9.589], [3.888, 3.594, 11.791], [4.507, 9.76, 9.896], [5.906, 7.376, 8.026], [1.682, 3.132, 19.164], [8.601, 3.349, 19.274], [5.472, 4.392, 17.572], [8.583, 7.296, 22.944], [5.306, 8.464, 19.298], [1.58, 8.55, 21.36], [3.49, 1.782, 19.487], [1.583, 0.576, 21.555], [3.332, 9.962, 21.844], [5.082, 8.55, 21.362], [6.701, 5.87, 18.269], [-0.165, 6.146, 23.368], [3.332, 3.339, 23.315], [8.582, 5.824, 21.558], [-0.168, 8.586, 23.317], [5.081, 3.3, 21.359], [6.828, 3.338, 23.314], [6.832, 8.589, 23.32], [3.334, 0.899, 23.368], [8.496, 4.795, 17.785], [5.064, 7.115, 17.777], [6.863, 9.777, 19.732], [3.333, 4.711, 21.844], [-0.168, 9.961, 21.846], [9.402, 9.12, 14.433], [3.62, 7.23, 14.916], [-0.167, 3.338, 23.313], [6.831, 0.899, 23.373], [1.583, 3.301, 21.359], [5.303, 9.751, 17.757], [-0.141, 4.513, 19.738], [3.333, 6.148, 23.371], [3.339, 9.347, 19.541], [8.582, 8.55, 21.362], [5.084, 0.575, 21.554], [0.086, 0.52, 17.74], [3.348, 4.332, 19.547], [5.081, 5.825, 21.555], [3.577, 10.215, 15.91], [6.832, 9.961, 21.848], [1.498, 9.564, 17.629], [1.584, 7.296, 22.942], [5.075, 3.062, 19.097], [6.784, 4.45, 19.773], [6.796, 0.707, 17.303], [8.581, 0.574, 21.559], [4.927, 1.718, 17.432], [5.083, 2.046, 22.942], [10.078, 7.293, 19.263], [8.582, 2.047, 22.944], [5.082, 7.296, 22.944], [6.831, 6.15, 23.368], [7.819, 7.582, 17.681], [3.403, 0.341, 17.897], [7.102, 2.042, 18.848], [-0.167, 0.899, 23.369], [1.584, 2.048, 22.942], [9.798, 2.841, 14.566], [-0.16, 9.802, 19.654], [1.396, 8.358, 19.234], [6.831, 4.712, 21.844], [10.091, 2.055, 18.926], [-0.167, 4.712, 21.843], [8.713, 10.088, 17.571], [6.796, 7.157, 19.827], [9.886, 6.687, 16.137], [8.522, 8.639, 19.256], [1.585, 5.826, 21.552], [-0.042, 5.803, 17.892], [3.328, 8.59, 23.314], [8.582, 3.3, 21.36], [8.385, 8.121, 15.816], [4.551, 6.036, 12.841], [3.12, 7.817, 10.667], [5.097, 8.466, 15.845], [8.648, 0.712, 14.503], [3.265, 5.337, 16.652], [1.806, 1.629, 17.74], [0.562, 1.1, 13.183], [7.865, 8.203, 12.362], [8.114, 4.497, 14.935], [0.225, 0.833, 15.694], [6.968, 9.787, 15.612], [4.449, 1.854, 14.781], [1.166, 4.248, 17.566], [1.77, 6.827, 18.091], [6.948, 7.058, 15.046], [7.307, 1.917, 15.836], [1.561, 8.931, 14.737]]}, "run_times": ["melt and quench of 2 cells with the learned potential PET-MAD, 64 runs (161 atoms): 1,936 to 6,638 s each on 4 vCPUs (AMD EPYC, Intel Xeon).", "r²SCAN relaxation, 128 runs (161 atoms): 107 to 960 s each on 16 vCPUs (AMD EPYC, Intel Xeon).", "HSE06 single point, 4 runs (161 atoms): 423 to 945 s each on 16 vCPUs (AMD EPYC, Intel Xeon)."]}